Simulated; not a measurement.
{"reaction": "Ir(Me-amd)(CO)2 → Ir(CO)2 + Me-amd", "what": "Loss of Me-amd from dicarbonyl(N,N'-dimethylacetamidinato)iridium as a radical, in the gas", "ligands": {"Me-amd": "N,N'-dimethylacetamidinato", "CO": "carbonyl"}, "about": "Each species is calculated as one uncharged molecule in vacuum, in its lowest form found, whatever its form in a real solid, liquid or vapour. Molecules are chosen to fill series, and some have never been made.", "series": ["Loss of X from Ir(CO)2X as a radical, in the gas"], "method": {"program": "The DFT code, in Gaussian basis sets, with all electrons and scalar relativity (X2C).", "structures": "Shapes, conformers and spins were searched with the learned potential OrbMol-v2. The lowest few of each spin were then relaxed in PBE0-D3(BJ), which also gave the harmonic vibrations. That used x2c-TZVPPall on C and H, and the energies' basis on other atoms.", "energies": "Single points on those structures, each with a search for lower electronic states, in x2c-TZVPPall (quadruple zeta from K on) with added diffuse functions, and with no counterpoise correction. Open shells are unrestricted, and so is a singlet where that lowers it. Each species has the spin that is lowest in ωB97M-V, which is the main method. ωB97M(2) is a double hybrid. Its second-order term can fail badly for a partly filled d shell, above all in the first row.", "CCSD(T)": "On restricted Hartree–Fock orbitals, in x2c-TZVPPall, plus MP2's change on going to x2c-QZVPPall with added diffuse functions. Hf to Hg instead have cc-pwCVTZ-PP and cc-pwCVQZ-PP, with core potentials. The valence is correlated, with any shells just under it, and the rest is frozen. It isn't extrapolated to a complete basis. Where CCSD(T)'s reference wasn't Hartree–Fock's lowest determinant, both runs of MP2 kept that reference, by maximum overlap. ", "thermal_terms": "An ideal gas at 1 bar, of rigid rotors with PBE0-D3(BJ)'s unscaled harmonic vibrations. The entropy of modes under about 100 cm⁻¹ is damped by Grimme's formula. Only one conformer counts, so entropies and free energies of floppy molecules are rough. All the methods share these terms, and the spin–orbit shift.", "charges_and_bond_orders": "Intrinsic charges and spin populations come from the DFT code's own form of intrinsic atomic orbitals, and bond orders are Wiberg–Mayer indices in similar orbitals.", "spin_orbit_coupling": "Its shift is that of self-consistent two-component PBE0, in a triple-zeta basis with spin–orbit core potentials on heavy atoms. A light degenerate radical has its first-order lowering instead, and a free F, Cl or Br atom has its hydride's shift plus that lowering (an atom's from the DFT code's built-in PBE atom)."}, "check_against_measurements": "This reaction counts as unchecked, as the check had too few cases like it. On 30 measured transition metals' bond enthalpies (nearly all to F, Cl or methyl, and none of them to Zr or Hf), ωB97M-V is off by a mean of 18 kJ/mol (4.8%), and passes the marks that were set beforehand.", "check_of_the_search": "Of 139 random reactions that were searched again, with 2.5 times the effort and other random starts, 0 of 263 species and 2 of 32 saddles came out over 4 kJ/mol lower. The largest fall in a barrier was 41 kJ/mol (13%). The reaction enthalpies moved by a mean of 0.1 kJ/mol (0.04%). That leaves out 1 whose repeat hadn't ended.", "doubts": ["Some of these results are doubtful; see the notes after them."], "products_less_reactants": {"enthalpy_at_298_K_kJ_per_mol": {"ωB97M-V": 396.8, "PBE0-D3(BJ)": 411.2, "r²SCAN-D4": 410.6, "ωB97M(2)": 440.4, "CCSD(T)": 424.3}, "agreement": "The 5 values agree on its sign. They span 44 kJ/mol, or 11% of ωB97M-V's.", "its_parts_kJ_per_mol": {"ωB97M-V electronic energy": 440.3, "spin–orbit shift": -29.5, "PBE0-D3(BJ) zero-point energy": -15.6, "heating to 298 K": 1.7}, "PBE0-D3(BJ)_entropy_at_298_K_J_per_mol_K": 178, "ωB97M-V_Gibbs_energy_at_1_bar_kJ_per_mol": {"298 K": 344, "500 K": 305, "700 K": 267}, "D3(BJ)_dispersion's_part_of_PBE0's_value_kJ_per_mol": 17.0}, "the_broken_bond_in_PBE0-D3(BJ)": {"ligand": "Me-amd", "binds": "by 2 of its 2 possible donor atoms", "distances_Å": {"Ir–N": [2.069, 2.071]}, "sum_of_those_bonds'_orders": 0.8, "ligand's_intrinsic_charge_e": -0.31, "ligand's_Bader_charge_e": -0.4, "electronic_energy_to_part_the_unrelaxed_fragments_kJ_per_mol": 553, "their_relaxation_afterwards_kJ_per_mol": {"the rest": -57, "the ligand": -42}}, "ceilings_on_the_rate": {"method": "A rough ceiling, as no path was searched: the equilibrium constant, times the rate at which the two products would rejoin if every collision of hard spheres 5 Å across did so, and at most kT/h. A barrier to rejoining, a change of spin or the need to line up makes the real rate lower, perhaps by powers of ten. It's the forward rate alone, in the high-pressure limit, so a small molecule at a reactor's pressure can be far slower, and a surface far faster. The rates aren't checked against measurements, and an error of 10 kJ/mol changes one 8-fold at 300 °C. The methods share their entropies, whose error can be tenfold too, and isn't in the spread.", "200 °C": {"log10_of_the_rate_per_s": {"ωB97M-V": -24.6, "PBE0-D3(BJ)": -26.2, "r²SCAN-D4": -26.1, "ωB97M(2)": -29.4, "CCSD(T)": -27.6}, "spread_across_methods_in_powers_of_ten": 4.8, "in_ωB97M-V": {"set_by": "the products' parting", "ΔH_kJ_per_mol": 397, "log10_of_the_prefactor_of_exp(−ΔH/RT)_per_s": 19.2}}, "300 °C": {"log10_of_the_rate_per_s": {"ωB97M-V": -16.9, "PBE0-D3(BJ)": -18.2, "r²SCAN-D4": -18.2, "ωB97M(2)": -20.9, "CCSD(T)": -19.4}, "spread_across_methods_in_powers_of_ten": 4.0, "in_ωB97M-V": {"set_by": "the products' parting", "ΔH_kJ_per_mol": 396, "log10_of_the_prefactor_of_exp(−ΔH/RT)_per_s": 19.2}}, "400 °C": {"log10_of_the_rate_per_s": {"ωB97M-V": -11.5, "PBE0-D3(BJ)": -12.6, "r²SCAN-D4": -12.6, "ωB97M(2)": -14.9, "CCSD(T)": -13.6}, "spread_across_methods_in_powers_of_ten": 3.4, "in_ωB97M-V": {"set_by": "the products' parting", "ΔH_kJ_per_mol": 396, "log10_of_the_prefactor_of_exp(−ΔH/RT)_per_s": 19.2}}}, "species": [{"species": "Ir(Me-amd)(CO)2", "name": "dicarbonyl(N,N'-dimethylacetamidinato)iridium", "formula": "C6H9IrN2O2", "spin": "singlet", "spins_tried": ["singlet", "triplet"], "starts_relaxed": {"by the learned potential": 30, "by DFT, until clearly higher": 2}, "in_PBE0-D3(BJ)": {"bonds_to_the_centre": [{"ligand": "Me-amd", "count": 1, "binds": "by 2 of its 2 possible donor atoms", "distances_Å": {"Ir–N": [2.069, 2.071]}, "sum_of_those_bonds'_orders": 0.8, "ligand's_intrinsic_charge_e": -0.31}, {"ligand": "CO", "count": 2, "distances_Å": {"Ir–C": 1.841}, "bond_order": 1.14, "relaxed_force_constant_N_per_m": 433, "ligand's_intrinsic_charge_e": -0.09}], "angles_degrees": {"C–Ir–C": [90], "C–Ir–N": [103, 104, 166], "N–Ir–N": [63]}, "centre's_charge_e": {"intrinsic": 0.49, "Bader": 0.75}, "dipole_moment_D": 5.13, "highest_filled_level_eV": -5.95, "orbital_gap_eV": 4.58, "zero_point_energy_kJ_per_mol": 392.1, "entropy_at_298_K_J_per_mol_K": 492, "strongest_harmonic_infrared_bands_[cm⁻¹,km/mol]": [[1591, 157], [1606, 146], [2081, 1103], [2149, 797], [3013, 176]], "atoms_Å": "Ir 0.000 0.000 0.000; C 0.270 -2.196 -2.413; N -0.086 -1.752 -1.101; C -0.343 -2.507 -0.045; C -0.393 -3.994 -0.016; N -0.540 -1.725 1.006; C -0.708 -2.168 2.357; H -0.103 -3.201 -2.626; H -0.160 -1.523 -3.156; H 1.356 -2.200 -2.562; H -1.268 -4.334 0.539; H -0.431 -4.414 -1.018; H 0.493 -4.387 0.488; H -1.137 -3.172 2.407; H -1.383 -1.493 2.884; H 0.241 -2.180 2.906; C 0.518 1.260 -1.238; O 0.848 2.017 -2.031; C -0.035 1.294 1.309; O -0.062 2.074 2.146"}}, {"species": "Ir(CO)2", "name": "dicarbonyliridium", "formula": "C2IrO2", "spin": "doublet", "⟨S²⟩_in_ωB97M-V": 0.754, "starts_relaxed": {"by the learned potential": 16, "by DFT, until clearly higher": 6}, "in_PBE0-D3(BJ)": {"bonds_to_the_centre": [{"ligand": "CO", "count": 2, "distances_Å": {"Ir–C": 1.907}, "bond_order": 0.9, "relaxed_force_constant_N_per_m": 294, "ligand's_intrinsic_charge_e": -0.01}], "angles_degrees": {"C–Ir–C": [180]}, "centre's_charge_e": {"intrinsic": 0.02, "Bader": 0.24}, "centre's_intrinsic_spin_population": 1.06, "dipole_moment_D": 0.0, "highest_filled_level_eV": -6.59, "orbital_gap_eV": 3.29, "zero_point_energy_kJ_per_mol": 42.4, "entropy_at_298_K_J_per_mol_K": 309, "strongest_harmonic_infrared_bands_[cm⁻¹,km/mol]": [[419, 161], [2113, 2260]], "atoms_Å": "Ir 0.000 0.000 0.000; C -1.595 0.411 0.961; O -2.544 0.655 1.533; C 1.595 -0.411 -0.962; O 2.544 -0.655 -1.534"}}, {"species": "Me-amd", "name": "the neutral radical of the N,N'-dimethylacetamidinato ligand", "formula": "C4H9N2", "smiles": "C[N]C(C)=NC", "spin": "doublet", "⟨S²⟩_in_ωB97M-V": 0.786}], "notes_on_the_results": {"doubts": ["ωB97M-V's reaction energy is 27 kJ/mol below CCSD(T)'s 468 (both electronic), so the main value is unsure.", "Ir(CO)2 has a degenerate ground state, whose spin–orbit lowering (about 42 kJ/mol to first order) is treated only roughly, and may be missed in part or wholly. Every method shares that error.", "The DFT code warned of Me-amd in CCSD(T) (reference not lowest), so that method's value is less sure."]}, "run_times": ["search over shapes, conformers and spins, with the learned potential OrbMol-v2, 3 runs (5 to 20 atoms): 24 to 189 s each on 4 vCPUs (AMD EPYC).", "PBE0-D3(BJ) relaxations and vibrations, in the DFT code (20 atoms): 773 s on 8 vCPUs (AMD EPYC).", "single points in four functionals, with PBE0's charges and bond orders, in the DFT code (20 atoms): 396 s on 8 vCPUs (Intel Xeon).", "PBE0-D3(BJ) relaxations and vibrations, in the DFT code, 2 runs (5 to 15 atoms): 69 to 2,210 s each on 4 vCPUs (AMD EPYC).", "single points in four functionals, with PBE0's charges and bond orders, in the DFT code, 2 runs (5 to 15 atoms): 68 to 365 s each on 4 vCPUs (AMD EPYC).", "PBE0 single points without and with spin–orbit coupling, in the DFT code (20 atoms): 21 s on 8 vCPUs (AMD EPYC).", "CCSD(T) in a triple-zeta basis, and MP2 in a quadruple-zeta one, in the DFT code (20 atoms): 30 s on one H200.", "PBE0 single points without and with spin–orbit coupling, in the DFT code, 2 runs (5 to 15 atoms): 29 to 34 s each on 4 vCPUs (AMD EPYC).", "CCSD(T) in a triple-zeta basis, and MP2 in a quadruple-zeta one, in the DFT code (5 atoms): 175 s on 8 vCPUs (AMD EPYC).", "CCSD(T) in a triple-zeta basis, and MP2 in a quadruple-zeta one, in the DFT code, 2 runs (15 atoms): 464 to 522 s each on 16 vCPUs (AMD EPYC).", "PBE0-D3(BJ) single points of the two unrelaxed fragments, in the DFT code (5 atoms): 11 s on 8 vCPUs (AMD EPYC)."]}